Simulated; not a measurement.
{"formula": "HfMnIn5", "space_group": "P4/mmm", "property": "relaxed structure and formation energy", "method": {"name": "r²SCAN", "program": "dft", "known_error": "On magnetic metals in our tests, it missed measured formation enthalpies by 0.08 eV per atom and volumes by 2% on average. Its competing phases and elements may have used any of our builds. Put on one zero, their energies agreed within 0.13 meV per atom in nine of ten, but about one magnetic run in fifty ended in another state."}, "notes": ["A learned potential took the relaxation's first steps, and DFT finished it. No distortion of lower symmetry was looked for, except any that an order of spins or orbitals brings, so the crystal may be unstable against one.", "The values with spin–orbit coupling rest on a further run, with no atom moved and the spins started along c. All the others leave it out.", "The hull is built from a list of measured and predicted phases of these elements, in the same method. Most of those were relaxed by a learned potential and then loosely by DFT, which in a few left the potential's cell as it was.", "In our tests the cohesive energies of 22 transition metals missed by 0.4 eV per atom on average, and a compound carries its elements' errors in proportion.", "The states at the Fermi level are averaged over about 0.1 eV.", "A label such as In1 counts that element's sites, in the structure's order.", "Our list of phases has no other structure of this formula, so none was compared.", "r²SCAN can give a metal moments that are too large, or that the real one lacks, and can choose the wrong order."], "structure": {"cell": {"a": 4.614, "c": 7.288}, "sites": [["Hf", "1a", 0, 0, 0], ["Mn", "1b", 0, 0, 0.5], ["In", "1c", 0.5, 0.5, 0], ["In", "4i", 0, 0.5, 0.2923]], "relaxed_in": "r²SCAN", "before_relaxation": {"source": "a guess, made by putting other elements into a known structure and scaling its cell", "space_group": "P4/mmm", "cell": {"a": 4.626, "c": 7.148}, "sites": [["Hf", "1a", 0, 0, 0], ["Mn", "1b", 0, 0, 0.5], ["In", "1c", 0.5, 0.5, 0], ["In", "4i", 0, 0.5, 0.2974]]}}, "values": {"formation_energy_eV_per_atom": -0.075, "energy_above_hull_meV_per_atom": 73, "cohesive_energy_eV_per_atom": 3.16, "band_gap_eV": 0.0, "states_at_fermi_level_per_eV_per_atom": 0.35, "unenhanced_sommerfeld_coefficient_mJ_per_K2_per_mol_of_atoms": 0.82, "density_g_per_cm3": 8.64, "volume_Å3_per_atom": 22.16, "magnetic_order": "antiferromagnetic", "kind_of_order_is_decided_in_this_method": true, "net_moment_μB_per_formula_unit": 0.0, "formation_energy_with_spin_orbit_eV_per_atom": -0.079, "band_gap_with_spin_orbit_eV": 0.0, "states_at_fermi_level_with_spin_orbit_per_eV_per_atom": 0.34, "dimensions_of_bonding": 3, "is_polar": false, "nearest_neighbours_Å": {"Mn–In": 2.76, "In–In": 3.03, "Hf–In": 3.14}, "neighbours": {"Hf": "12 In (8 at 3.14 and 4 at 3.26 Å)", "Mn": "8 In at 2.76 Å [cube]", "In1": "8 In at 3.14 Å and 4 Hf at 3.26 Å [cuboctahedron]", "In2": "2 Mn at 2.76 Å, 7 In (1 at 3.03, 2 at 3.14 and 4 at 3.26 Å) and 2 Hf at 3.14 Å"}, "shortest_distances_of_other_pairs_Å": {"Hf–Mn": 3.64}, "lowest_mixture_of_other_formulas": [{"formula": "Hf2In5", "space_group": "P4/mbm", "share_of_atoms": 0.5, "formation_energy_eV_per_atom": -0.251, "structure_is_from": "the Materials Project"}, {"formula": "MnIn4", "space_group": "Im-3m", "share_of_atoms": 0.286, "formation_energy_eV_per_atom": -0.039, "structure_is_by_analogy": true}, {"formula": "Mn2In3", "space_group": "P-3m1", "share_of_atoms": 0.214, "formation_energy_eV_per_atom": -0.052, "structure_is_by_analogy": true}], "energy_above_that_mixture_meV_per_atom": 73}, "notes_on_the_results": {"notes": ["The formation energy is relative to hcp Hf, antiferromagnetic δ-Mn (lower in r²SCAN than its usual form) and tetragonal In."]}, "run_times": {"relaxation_and_ground_state": ["The learned potential PET-OMat, first guess at the structure, which DFT may not use (7 atoms): 11 s on 4 vCPUs (AMD EPYC).", "r²SCAN single point, 14 runs (spin-polarised): from 10 s (7 atoms, 64 k-points) to 28 s (14 atoms, 144 k-points, light settings) on 4 vCPUs (AMD EPYC), summing to 4.5 min.", "r²SCAN single point, 6 runs (14 atoms, spin-polarised): from 12 s (144 k-points, light settings) to 18 s (288 k-points) on 16 vCPUs (AMD EPYC), summing to 88 s.", "r²SCAN relaxation, 9 runs (spin-polarised): from 11 s (14 atoms, 147 k-points, 2 steps) to 37 s (14 atoms, 147 k-points, 9 steps) on 16 vCPUs (AMD EPYC), summing to 3.4 min.", "r²SCAN single point with band energies (14 atoms, 288 k-points, bands at 90 k-points, spin-polarised): 33 s on 16 vCPUs (AMD EPYC).", "r²SCAN single point with density of states (14 atoms, 75 k-points, 600-point k-mesh for the density of states, spin-polarised): 18 s on 16 vCPUs (AMD EPYC).", "r²SCAN+SOC single point with density of states (14 atoms, 75 k-points, 600-point k-mesh for the density of states): 44 s on 16 vCPUs (AMD EPYC).", "Together these used 2.0 vCPU-hours."]}}